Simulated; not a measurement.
{"formula": "Zn2AlO2N", "space_group": "Cmc2_1", "property": "electric field gradients and quadrupole couplings", "method": {"name": "r²SCAN", "program": "dft", "known_error": "In our tests on 74 crystals, 83 quadrupole couplings of various elements lay typically 10% from the measured ones, and within 25% four times in five, though small ones can be far off."}, "notes": ["The gradients are for atoms at rest. Vzz is the tensor's principal value of largest size. A coupling is the size of eQVzz/h, for the isotope's tabulated quadrupole moment Q (Stone, IAEA, INDC(NDS)-0833, 2021).", "The remaining notes are on the crystal's structure and ground state.", "The gap of an oxide of Zn, Cd, In or tetravalent Sn in r²SCAN is often half the real one."], "values": {"sites": {"Zn": {"Vzz_1e21_V_per_m2": -5.98, "asymmetry": 0.3, "isotope": "67Zn", "quadrupole_coupling_size_MHz": 17.6, "highest_NQR_line_MHz": 5.2}, "Al": {"Vzz_1e21_V_per_m2": -2.05, "asymmetry": 0.73, "Vzz_axis": "at 90° to its shortest bond (to O)", "isotope": "27Al", "quadrupole_coupling_size_MHz": 7.27, "highest_NQR_line_MHz": 2.01}, "O": {"Vzz_1e21_V_per_m2": -0.68, "asymmetry": 0.53, "isotope": "17O", "quadrupole_coupling_size_MHz": 0.421, "highest_NQR_line_MHz": 0.121}, "N": {"Vzz_1e21_V_per_m2": -1.87, "asymmetry": 0.54, "isotope": "14N", "quadrupole_coupling_size_MHz": 0.924, "highest_NQR_line_MHz": 0.817}}}, "structure": {"cell": {"a": 9.463, "b": 5.531, "c": 5.169}, "sites": [["Zn", "8b", 0.1594, 0.1751, 0], ["Al", "4a", 0, 0.3406, 0.4963], ["O", "8b", 0.1551, 0.1761, 0.6045], ["N", "4a", 0, 0.3548, 0.1405]], "relaxed_in": "r²SCAN", "starting_structure": "a calculated one from the Alexandria database"}, "ground_state": {"method": "r²SCAN", "program": "dft", "energy_above_hull_meV_per_atom": 9, "magnetic_order": "none"}, "notes_on_the_results": {"notes": ["By Löwdin's projections, Al's p orbital along the axis of Vzz holds 0.50 electrons, and the two across it 0.46 each on average. These counts move charge from anions to cations, so they compare only between sites with like neighbours, and to about 0.03 electron. In our tests an imbalance of under 0.2 electron followed the gradient poorly."]}, "run_times": {"this_property": ["r²SCAN single point with electric field gradients (12 atoms, 288 k-points): 14 s on 4 vCPUs (AMD EPYC).", "r²SCAN single point (12 atoms, 288 k-points): 19 s on 4 vCPUs (AMD EPYC).", "Together these used 2.2 vCPU-minutes."]}}